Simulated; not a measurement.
{"formula": "Y5Si4", "space_group": "P2_1/c", "property": "orbital make-up of the electronic states", "method": {"name": "r²SCAN, with Löwdin's projections of the states", "program": "our DFT code", "known_error": "In our tests on 61 crystals, our DFT code and VASP agreed within 0.05 eV on a centre and 1 point on a share nine times in ten, but another choice of orbitals often changes a share by 10 to 60% of itself, and typically moves a centre by 0.1 eV, or by 0.3 for an early metal's d and 0.7 for a metal's p."}, "notes": ["Our DFT code projects the states on free atoms' orbitals, made orthogonal by Löwdin's method, and our own script averages over energy, so counts and shares are approximate.", "A shell's centre is the mean energy of the middle 80% of its filled states, over all its element's atoms, and its marks are the means around their 10% and 90% points. Its count includes its share of the bonds, so a formally empty shell has one too.", "Energies are from the Fermi level, and states are counted down to −17 eV. A shell may have gaps between its marks, so its centre is a mean and needn't be a level. Weight in a distant band can pull a mark far out, and the centre too.", "Densities of states are of both spins, and are converged to about 5%, except beside narrow peaks and in dips. Those at the Fermi level are averaged over about 0.1 eV, so beside a steep edge they take in its tail.", "The rest of the states lies in shells that aren't named, such as most elements' outer s, or in no orbital, as between the atoms. Most metals' empty p shells aren't projected on, so their neighbours' counts and shares take in part of that weight.", "The d shell of Y is wide enough to take in part of the neighbours' states, so its weight in the filled states and at the Fermi level can be too high.", "The remaining notes are on the crystal's structure and ground state.", "A crystal with this formula and space group has been made, but this one began from another, predicted structure, and needn't have the same arrangement of atoms."], "caution": "The crystal's structure or ground state is in some doubt; see the notes after the results.", "values": {"filled_shells": {"Y 4d": {"electrons_per_atom": 2.1, "centre_eV": -2.12, "lower_mark_eV": -6.4, "upper_mark_eV": -0.2}, "Si 3p": {"electrons_per_atom": 3.1, "centre_eV": -2.46, "lower_mark_eV": -4.7, "upper_mark_eV": -1.2}}, "states_at_the_fermi_level_per_eV_per_atom": 0.6, "mean_states_per_eV_per_atom_in_ranges_from_the_fermi_level": {"−1.5 to 0 eV": 0.52, "−0.3 to 0 eV": 0.72, "0 to 0.3 eV": 0.81, "0 to 1.5 eV": 0.56}, "shares_at_the_fermi_level_percent": {"Y 4d": 79, "Si 3p": 13, "the rest": 9}, "states_at_the_fermi_level_per_eV_per_atom_of_its_element": {"Y 4d": 0.85, "Si 3p": 0.17}}, "structure": {"cell": {"a": 7.628, "b": 7.688, "c": 7.472, "beta": 105.73}, "sites": [["Y", "2a", 0, 0, 0], ["Y", "4e", 0.2583, 0.181, 0.7451], ["Y", "4e", 0.2974, 0.6819, 0.9083], ["Si", "4e", 0.0094, 0.6199, 0.1225], ["Si", "4e", 0.4169, 0.026, 0.1166]], "relaxed_in": "r²SCAN", "starting_structure": "a calculated one from the Open Quantum Materials Database"}, "ground_state": {"method": "r²SCAN", "program": "our DFT code", "energy_above_hull_meV_per_atom": 18, "magnetic_order": "ferromagnetic", "kind_of_order_is_decided_in_this_method": false}, "notes_on_the_results": {"notes": ["Within 1.5 eV of the Fermi level the density of states, per eV and atom and averaged over about 0.1 eV, is highest (1.13) at −1.45 eV. It stays above half of that from −2.83 to −1.12 eV, which reaches beyond those 1.5 eV. Within 1.5 eV of the Fermi level it is lowest (0.023) at −0.75 eV.", "The remaining notes are on the crystal's structure and ground state.", "Another structure of this formula, one from the Materials Project in space group P2_1/c too but with its atoms arranged differently, lies 6 meV per atom below the crystal.", "The magnetic order is undecided, since a rougher run with opposed spins, which are slight within the atomic spheres, ended near or below parallel spins and wasn't followed up. DFT often gives a metal weak moments that the real one lacks, so this one's may not be real."]}, "run_times": {"this_property": ["Our DFT code, r²SCAN single point with density of states (18 atoms, 5×5×5 k-mesh, 9×9×9 k-mesh for the density of states, spin-polarised): 2.3 min on 16 vCPUs (AMD EPYC)."]}}